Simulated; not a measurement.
{"formula": "KBr", "space_group": "Fm-3m", "property": "the electronic permittivity and Born charges in a chosen functional, on the same structure", "method": {"name": "the electrons' response, starting from the crystal as relaxed in r²SCAN+rVV10", "program": "our DFT code", "settings": {"functional": "pbesol"}, "run_in": "PBEsol", "as_run": ["Our DFT code calculated the response to a field by perturbation theory in PBEsol, on the structure from r²SCAN+rVV10."], "by_quantity": ["birefringence: PBEsol, on the structure from r²SCAN+rVV10, of the electrons alone, at long wavelengths; in size", "electronic permittivity: PBEsol, on the structure from r²SCAN+rVV10", "refractive index: PBEsol, on the structure from r²SCAN+rVV10, of the electrons alone, at long wavelengths"], "in_general": "Perturbation theory in the chosen functional, with no U, gives the electrons' response to a uniform field, with local fields and exchange and correlation. The structure and magnetic order stay the ground state's, so a difference between functionals is the electrons' alone. Against about 20 crystals' measurements, the mean permittivity in PBEsol was typically 10% high, in r²SCAN 4% high and in HSE06 2% off, more at narrow gaps. Our DFT code, or in a repeat VASP, gives the permittivity and the Born charges, and our own scripts impose the crystal's symmetry and the charges' sum rule, and take square roots for the indices."}, "notes": ["Our DFT code calculated the response to a field by perturbation theory in PBEsol, on the structure from r²SCAN+rVV10."], "values": {"electronic_permittivity_in_PBEsol": 2.62, "refractive_index_in_PBEsol": 1.619, "birefringence_in_PBEsol": 0}, "structure": {"cell": {"a": 6.54}, "sites": [["K", "4a", 0, 0, 0], ["Br", "4b", 0.5, 0.5, 0.5]], "relaxed_in": "r²SCAN+rVV10", "starting_structure": "a measured one from the Crystallography Open Database"}, "notes_on_the_results": {"notes": ["Electronic permittivity ε∞, with the ions held: 2.62. Well below the gap and above the vibrations, the mean gives a refractive index of 1.619.", "Born charges in e, as means over directions: K +1.12, Br −1.12."]}, "run_times": {"this_calculation": ["Our DFT code, PBEsol single point (2 atoms, 5×5×5 k-mesh): 1 s on 4 vCPUs (Intel Xeon).", "Our DFT code, PBEsol DFPT permittivity and Born charges with their ground state (2 atoms, 5×5×5 k-mesh, 6×6×6 k-mesh for the field's response in a reduced basis): 5 s on 4 vCPUs (Intel Xeon).", "Together these used 24 vCPU-seconds."]}}